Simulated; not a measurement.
{"formula": "Sb2Se3", "space_group": "Pnma", "property": "a dopant's or impurity's charge states, levels and formation energy", "of": {"defect": "interstitial B"}, "series": ["Guests between the atoms in Sb2Se3 (Pnma)", "B between the atoms in different crystals"], "results": {"r²SCAN+rVV10": {"method": {"name": "r²SCAN+rVV10 supercell at one k-point, searched from several starting structures in PBEsol, corrected for its size, and set against HSE06's band edges, with the energies of the states that are stable or nearly so from a larger supercell of 120 atoms at four k-points", "program": "VASP 6.6.1 for the supercells and the alignment of the band edges, and our DFT code for the host's permittivities, gap in HSE06 and competing phases, with our own scripts for the search, the relaxations and the size correction", "known_error": "As it's run here, against 10 measured levels of interstitials (all in Si or Ge), this method was 0.08 eV off on average, or 7% of the gap (18% at worst), where guessing mid-gap is 27% off. Any that it didn't find in the gap (2) count as at its edge. That passed our mark. The tests of the method as it's run here weren't blind: the calculation, and our rules for which values count, were refined after results on those cases had been seen, though nothing was fitted to them. Formation energies were checked only for 8 interstitial 3d metals in Si, and were 0.43 eV (16%) from measured ones on average, and mostly too low.", "formation_energies": "They are VASP's, all lowered by 0.01 eV, which is our DFT code's difference from it on single points at a charge of +1, each with its own elements. That is because VASP's PAW files here are lighter."}, "values": {"host_band_gap_in_HSE06_eV": 1.41, "stable_charges": [3, 1, -1], "transition_levels": [{"charges": "+3/+1", "above_valence_band_eV": 0.52, "below_conduction_band_eV": 0.9}, {"charges": "+1/-1", "above_valence_band_eV": 1.2}], "formation_energy_with_fermi_level_at_valence_band_top_eV": {"+3": -0.76, "+2": 0.01, "+1": 0.27, "-1": 2.66}, "formation_energy_with_fermi_level_in_mid_gap_eV": 0.98, "growth_for_these_energies": {"favours_the_defect": "most", "chemical_potentials_from_elements_at_0_K_eV": {"B": -0.14}, "in_equilibrium_with": ["elemental Sb", "solid B₆Se (structure from our own calculations)"]}, "capture_of_a_carrier": {"check_of_the_relaxation_energy": {"method": "r²SCAN+rVV10 in VASP, on its own structures, corrected for each cell's size", "in_the_first_supercell_at_one_k_point_eV": 0.28, "in_120_atoms_with_four_k_points_eV": 0.2, "note": "If the defect's level is nearly degenerate, those four can hide a real Jahn–Teller distortion, and that cell's value may itself be too low."}, "doubt": "In r²SCAN+rVV10 a larger supercell with four k-points makes the relaxation energy 29% lower. If the defect's level is nearly degenerate, those four can hide a real Jahn–Teller distortion, and that cell's value may itself be too low. Neither cell's value is known to be right. This capture's own is the first cell's, so it and the distance, Huang–Rhys factor, barrier and emission that go with it can't be trusted. The zero-phonon line doesn't depend on it.", "charge_before": 2, "captures": "hole", "zero_phonon_line_eV": 0.77, "relaxation_energy_eV": 0.28, "mean_phonon_energy_meV": 11, "huang_rhys_factor": null, "classical_barrier_to_nonradiative_capture_eV": null, "emission_peak_if_radiative_eV": null, "emission_width_at_300_K_eV": null}}, "bader_charges": {"method": "Bader's partition of r²SCAN+rVV10's density in our DFT code, on VASP's structures and spins, in units of e. They are usually much smaller than formal charges.", "by_the_cell's_charge": {"+3": {"guest": 0.81, "nearest_neighbours": [{"element": "Se", "count": 4, "mean_charge": -0.63, "in_the_perfect_crystal": -0.66}]}, "+1": {"guest": 0.51, "nearest_neighbours": [{"element": "Sb", "count": 1, "mean_charge": 0.76, "in_the_perfect_crystal": 1.01}, {"element": "Se", "count": 3, "mean_charge": -0.65, "in_the_perfect_crystal": -0.7}]}, "−1": {"guest": 0.51, "nearest_neighbours": [{"element": "Sb", "count": 1, "mean_charge": 0.7, "in_the_perfect_crystal": 1.01}, {"element": "Se", "count": 3, "mean_charge": -0.66, "in_the_perfect_crystal": -0.7}]}}}, "second_code": {"method": "Our DFT code repeated the stable states in r²SCAN+rVV10 as single points on VASP's structures and spins, with its own PAW files and its own energies of the elements. It then searched each for a lower electronic state, with the spin free and the atoms held. The structures, the band edges, any change in a larger supercell and any hydrogen-like estimate are taken from the first calculation, so those aren't checked.", "levels_above_valence_band": {"(+3/+1)": {"VASP_eV": 0.52, "dft_eV": 0.52, "difference_as_percent_of_the_gap": 0.0}, "(+1/−1)": {"VASP_eV": 1.2, "dft_eV": 1.21, "difference_as_percent_of_the_gap": 1.3}}, "formation_energy_from_the_elements_in_mid_gap": {"VASP_eV": 0.85, "dft_eV": 0.83, "difference_as_percent": -1.7}, "search_by_charge": {"+3": "It found no state more than 0.05 eV lower.", "+1": "It found no state more than 0.05 eV lower.", "−1": "It found no state more than 0.05 eV lower."}}, "g0w0": {"method": "Our DFT code ran G₀W₀ from r²SCAN, without spin–orbit coupling, on the host's own cell, with a k-mesh of 4×2×2, and on the defect's closed shells, with the supercell's 60 sites and one k-point. A closed shell's quasiparticle gives the level with the atoms held, and our own code corrects that for the cell's size, taking its charge as a point. VASP's energy of the relaxation that follows is added where an electron leaves, and subtracted where one arrives. A level that takes several electrons at once is the mean of its steps. These levels weren't converged in the cell's size or checked against measurements, and a d or f level can depend strongly on the functional from which G₀W₀ starts.", "host's_gap_eV": 1.41, "levels": {"(+3/+1)": {"r²SCAN+rVV10's_level_as_percent_of_HSE06's_gap": 36, "G₀W₀'s_level_above_its_valence_band_eV": 0.45, "as_percent_of_its_gap": 32, "steps": [{"from_charge": 3, "to_charge": 2, "G₀W₀'s_level_with_the_atoms_held_eV": 1.13, "r²SCAN+rVV10's_relaxation_energy_eV": 0.21, "further_fall_to_the_orientation_as_found_eV": 0.05, "note": "That relaxation is to the final state as relaxed again from its copy nearest the initial structure. The further fall is probably an artefact of this supercell and its k-point. It enters the level as a relaxation does, since the larger supercell's change counts from the orientation as found.", "change_in_a_larger_supercell_eV": -0.07}, {"from_charge": 1, "to_charge": 2, "G₀W₀'s_level_with_the_atoms_held_eV": -0.01, "r²SCAN+rVV10's_relaxation_energy_eV": 0.1, "doubt": "Relaxed from its copy nearest the initial structure, the final state lies 0.05 eV higher in this supercell, so the relaxation energy is unsure by at least that difference.", "change_in_a_larger_supercell_eV": 0.03}]}}}}, "HSE06": {"method": {"name": "HSE06 supercell at one k-point, with the atoms relaxed from where r²SCAN+rVV10 left them after a search in PBEsol, and corrected for its size, with r²SCAN+rVV10's changes of energy in a larger supercell of 120 atoms at four k-points", "program": "Our DFT code, after the semilocal runs in VASP 6.6.1, with our own scripts for the search, the relaxations and the size correction", "known_error": "As it's run here, against 9 measured levels of interstitials (all in Si or Ge), this method was 0.13 eV off on average, or 12% of the gap (28% at worst), where guessing mid-gap is 26% off. Any that it didn't find in the gap (2) count as at its edge. That missed our pass mark, since it lacked over a fifth of the levels. It gave no value for 1 more. The tests of the method as it's run here weren't blind: the calculation, and our rules for which values count, were refined after results on those cases had been seen, though nothing was fitted to them."}, "values": {"host_band_gap_eV": 1.44, "stable_charges": [3, 1, -1], "transition_levels": [{"charges": "+3/+1", "above_valence_band_eV": 0.52, "below_conduction_band_eV": 0.92}, {"charges": "+1/-1", "above_valence_band_eV": 1.29, "below_conduction_band_eV": 0.16}]}}, "DD-RSH-CAM": {"method": {"name": "DD-RSH-CAM supercell at one k-point, with the atoms relaxed from where r²SCAN+rVV10 left them after a search in PBEsol, and corrected for its size, with r²SCAN+rVV10's changes of energy in a larger supercell of 120 atoms at four k-points", "program": "Our DFT code, after the semilocal runs in VASP 6.6.1, with our own scripts for the search, the relaxations and the size correction", "known_error": "As it's run here, against 9 measured levels of interstitials (all in Si or Ge), this method was 0.23 eV off on average, or 20% of the gap (54% at worst), and mostly too high, where guessing mid-gap is 26% off. Any that it didn't find in the gap (2) count as at its edge. That missed our pass mark, since it lacked over a fifth of the levels. It gave no value for 1 more. The tests of the method as it's run here weren't blind: the calculation, and our rules for which values count, were refined after results on those cases had been seen, though nothing was fitted to them."}, "values": {"host_band_gap_eV": 1.37, "stable_charges": [3, 1, -1], "transition_levels": [{"charges": "+3/+1", "above_valence_band_eV": 0.51, "below_conduction_band_eV": 0.86}, {"charges": "+1/-1", "above_valence_band_eV": 1.23, "below_conduction_band_eV": 0.15}]}}}, "formation_energy_from_the_elements_in_mid_gap": {"about": "The guest comes from its element at 0 K, and any atom that it replaces returns to its own, so no compound limits their chemical potentials. The Fermi level is in the middle of HSE06's gap, and each method has its own lowest charge there. The elements have r²SCAN's structures and magnetic orders in each method, but for weak moments and moves worth under 0.05 eV, and any change that r²SCAN found in a larger supercell is added in each. Unless it's noted otherwise, the r²SCAN and rev-vdW-DF2 values are VASP's, shifted by our DFT code's difference from it on single points in r²SCAN. The HSE06 value comes from the same code and supercells as its levels, with no dispersion forces. The rev-vdW-DF2 value comes from single points in VASP on r²SCAN's structures and spins, at each charge within 0.5 eV of the lowest in r²SCAN. HSE06's and rev-vdW-DF2's formation energies haven't been checked against measurements.", "r²SCAN+rVV10": {"program": "VASP, shifted towards our DFT code", "charge": 1, "energy_eV": 0.83}, "HSE06": {"program": "our DFT code", "charge": 1, "energy_eV": 0.84, "by_charge_with_fermi_level_at_valence_band_top_eV": {"+3": -0.92, "+1": 0.12, "−1": 2.69}}, "rev-vdW-DF2": {"program": "VASP, shifted towards our DFT code", "charge": 1, "energy_eV": 0.86}, "agreement": {"on_the_sign": "they agree", "spread_eV": 0.03, "spread_as_percent_of_the_mean_size": 4}}, "explaining_quantities": {"about": "These are for the first supercell, and the charges that came out stable, except those whose energy is only an estimate. Each functional relaxes from the last one's structure, and stops once it's predicted to gain under 8 meV more (16 in r²SCAN, after its first step), so distances may be a few hundredths of an Å off its own minimum, or still the last one's. One k-point can split bonds that should be equal, by as much as 6% for a soft centre in a narrow gap, and so a splitting of that size doesn't show a real distortion. A guest's move off its site may be false too. Orbitals are Kohn–Sham ones at the supercell's one k-point, which misses the band edges, and count from that functional's own valence-band top with no correction for the cell's charge, so they aren't transition levels. The nearest atoms needn't all be bonded.", "host_band_edges_on_r²SCAN+rVV10's_structure_with_the_mean_potentials_aligned": {"r²SCAN+rVV10": {"valence_band_top_eV": 0.0, "conduction_band_bottom_eV": 1.09}, "HSE06": {"valence_band_top_eV": -0.2, "conduction_band_bottom_eV": 1.21}}, "host_static_permittivity_in_r²SCAN_principal_values": [12.8, 101.4, 108.6], "r²SCAN+rVV10": {"moments_and_shares": "within VASP's atomic spheres", "by_charge": {"+3": {"nearest_atoms_Å": {"Se": [2.05, 2.08, 2.09, 2.11]}, "largest_move_of_a_host_atom_Å": 0.46, "the_cell's_moment_μB": 0, "highest_filled_orbital": {"eV": -0.02, "percent_on_the_guest": 0}, "lowest_empty_orbital": {"eV": 0.86, "percent_on_the_guest": 1}}, "+1": {"nearest_atoms_Å": {"Se": [2.04, 2.08, 2.09], "Sb": [2.31]}, "largest_move_of_a_host_atom_Å": 1.34, "the_cell's_moment_μB": 0, "highest_filled_orbital": {"eV": 0.0, "percent_on_the_guest": 4}, "lowest_empty_orbital": {"eV": 1.28, "percent_on_the_guest": 1}}, "-1": {"nearest_atoms_Å": {"Se": [2.05, 2.06, 2.08], "Sb": [2.3]}, "largest_move_of_a_host_atom_Å": 1.44, "the_cell's_moment_μB": 0, "highest_filled_orbital": {"eV": 0.51, "percent_on_the_guest": 0}, "lowest_empty_orbital": {"eV": 1.33, "percent_on_the_guest": 1}}}}, "HSE06": {"moments_and_shares": "Hirshfeld's and Voronoi's, in our DFT code", "by_charge": {"+3": {"nearest_atoms_Å": {"Se": [2.04, 2.06, 2.09, 2.11]}, "largest_move_of_a_host_atom_Å": 0.49, "the_cell's_moment_μB": 0, "highest_filled_orbital": {"eV": 0.0, "percent_on_the_guest": 0}, "lowest_empty_orbital": {"eV": 1.29, "percent_on_the_guest": 1}}, "+1": {"nearest_atoms_Å": {"Se": [2.03, 2.08, 2.09], "Sb": [2.29]}, "largest_move_of_a_host_atom_Å": 1.33, "the_cell's_moment_μB": 0, "highest_filled_orbital": {"eV": 0.01, "percent_on_the_guest": 4}, "lowest_empty_orbital": {"eV": 1.73, "percent_on_the_guest": 1}}, "-1": {"nearest_atoms_Å": {"Se": [2.03, 2.06, 2.08], "Sb": [2.28]}, "largest_move_of_a_host_atom_Å": 1.44, "the_cell's_moment_μB": 0, "highest_filled_orbital": {"eV": 0.57, "percent_on_the_guest": 1}, "lowest_empty_orbital": {"eV": 1.76, "percent_on_the_guest": 1}}}}, "DD-RSH-CAM": {"moments_and_shares": "Hirshfeld's and Voronoi's, in our DFT code", "by_charge": {"+3": {"nearest_atoms_Å": {"Se": [2.05, 2.06, 2.09, 2.11]}, "largest_move_of_a_host_atom_Å": 0.48, "the_cell's_moment_μB": 0, "highest_filled_orbital": {"eV": -0.02, "percent_on_the_guest": 0}, "lowest_empty_orbital": {"eV": 1.23, "percent_on_the_guest": 1}}, "+1": {"nearest_atoms_Å": {"Se": [2.03, 2.08, 2.09], "Sb": [2.3]}, "largest_move_of_a_host_atom_Å": 1.33, "the_cell's_moment_μB": 0, "highest_filled_orbital": {"eV": 0.01, "percent_on_the_guest": 4}, "lowest_empty_orbital": {"eV": 1.64, "percent_on_the_guest": 1}}, "-1": {"nearest_atoms_Å": {"Se": [2.03, 2.06, 2.08], "Sb": [2.29]}, "largest_move_of_a_host_atom_Å": 1.43, "the_cell's_moment_μB": 0, "highest_filled_orbital": {"eV": 0.56, "percent_on_the_guest": 1}, "lowest_empty_orbital": {"eV": 1.68, "percent_on_the_guest": 1}}}}}, "structure": {"host": {"relaxed_in": "r²SCAN+rVV10", "relaxed_by": "our DFT code", "cell": {"a": 12.011, "b": 3.989, "c": 11.609}, "sites": [["Sb", "4c", 0.0304, 0.25, 0.171], ["Sb", "4c", 0.3552, 0.25, 0.9615], ["Se", "4c", 0.0531, 0.25, 0.6286], ["Se", "4c", 0.2104, 0.25, 0.3061], ["Se", "4c", 0.3721, 0.25, 0.5542]], "starting_structure": "a measured one from the Crystallography Open Database"}, "defect_in_r²SCAN+rVV10": {"supercell_vectors_Å": [[0.0, 0.0, -11.609], [0.0, -11.966, 0.0], [-12.011, 0.0, 0.0]], "the_16_nearest_atoms_from_the_guest_by_charge_Å": {"+3": [["Se", 1.96, -0.01, 0.61], ["Se", -1.35, 0.04, 1.57], ["Se", -0.4, -1.75, -1.08], ["Se", -0.38, 1.76, -1.1], ["Sb", -2.73, -2.03, 0.27], ["Sb", -2.7, 2.08, 0.29], ["Sb", -1.33, -0.01, -3.22], ["Sb", 1.24, -2.01, 2.76], ["Sb", 1.25, 2.0, 2.78], ["Sb", 3.25, 1.92, -1.52], ["Sb", 3.26, -2.02, -1.55], ["Se", -3.66, -0.01, -2.02], ["Se", -1.49, -3.97, 1.67], ["Se", -1.47, 4.02, 1.68], ["Se", 0.48, -0.02, 4.57], ["Se", 2.36, 3.98, 0.84]], "+1": [["Se", 1.44, -0.01, 1.46], ["Se", 0.21, 1.71, -1.17], ["Se", 0.2, -1.72, -1.17], ["Sb", -2.1, 0.03, 0.98], ["Sb", 2.72, 1.96, -0.31], ["Sb", 2.71, -1.99, -0.29], ["Se", -1.65, 2.14, 2.53], ["Se", -1.71, -2.1, 2.52], ["Sb", 1.26, -0.04, -3.77], ["Se", 3.42, -0.02, -2.17], ["Sb", -0.87, -3.96, 0.55], ["Sb", -0.86, 3.98, 0.56], ["Se", -3.61, -2.01, -0.68], ["Se", -3.63, 2.07, -0.65], ["Sb", 0.61, -1.94, 3.89], ["Se", -2.59, 0.02, -3.56]], "-1": [["Se", 1.46, -0.03, 1.44], ["Se", 0.17, 1.72, -1.12], ["Se", 0.16, -1.65, -1.26], ["Sb", -2.11, 0.01, 0.93], ["Sb", 2.72, -1.93, -0.6], ["Sb", 2.75, 1.96, -0.54], ["Se", -1.67, 2.16, 2.38], ["Se", -1.69, -2.09, 2.45], ["Sb", -0.83, -3.93, 0.42], ["Se", 3.32, 0.1, -2.39], ["Sb", 0.74, 2.01, 3.54], ["Se", -3.58, -1.99, -0.89], ["Sb", -0.85, 4.09, 0.43], ["Se", -3.58, 2.1, -0.87], ["Sb", 0.97, 0.52, -4.18], ["Sb", 0.74, -1.96, 3.8]]}}}, "notes": {"on all the methods": ["Charges from +3 to −1 were calculated, in a supercell of 60 atoms whose images lie 11.6 Å apart. There, at one mean-value k-point, away from Γ, VASP relaxed 165 defect structures with PBEsol, and then, with r²SCAN+rVV10, the best at each charge that the defect held. A relaxation stops, often at its first step in the second functional, once it is predicted to gain under 4 meV more in the first or 8 meV in the second (16 after its first step), and that gain is counted. One that runs out of steps may have up to 50 meV left. The size correction (after Kumagai and Oba) uses a static permittivity of 13 to 109 by axis. Of the structures in PBEsol, 96 began from random places, at charges of +3, +2, +1 and −1, and nine of these came to no usable end. An earlier best structure at each such charge was also relaxed further in PBEsol, towards a tolerance of 0.2 meV. Where PBEsol left other forms near the best there, the lowest few were relaxed in r²SCAN+rVV10 too. Last, seven in PBEsol began from the best structure of a nearby charge. That stage found no clearly lower state that is counted. Since the first supercell's size can decide between close structures, one more of them, at a charge of +3, was relaxed in r²SCAN+rVV10 in a larger one too. No clearly lower state came of that.", "Only its likeliest places and some random ones were calculated, so a lower one may have been missed.", "A guest that takes a host atom's site, and leaves that atom between the others, can count as this defect too, but the search often misses such forms. The values aren't compared with those of the two as separate defects, which may cost less.", "Only the nearest neighbours are listed, so longer bonds may be left out.", "Every value leaves out spin–orbit coupling, which in r²SCAN+rVV10 narrows the host's gap by 0.09 eV (8%).", "The host was relaxed with its symmetry kept. On a coarser k-mesh that both codes took, VASP's gap with the supercell's PAW files differs from our DFT code's in HSE06 by −0.030 eV (−2.1%), and in DD-RSH-CAM by −0.054 eV (−4.0%). The conduction-band bottom is set by our DFT code's gap, so depths below it from VASP's cells would change by as much against VASP's own.", "DD-RSH-CAM's share of exact exchange comes from the electronic permittivity in r²SCAN, and wasn't made self-consistent. Fitted to the screening in the random-phase approximation on r²SCAN's bands, its inverse range is 1.19 Å⁻¹.", "The search can still miss a lower structure. In 91 settled defects of a random sample, twelve further random starting structures at each charge that they held lowered the least energy at some Fermi level by over 0.1 eV in 11, in r²SCAN's first supercell. The median of those falls was 0.4 eV (17% of the gap), and the largest 1.9 eV. Counting unstable charges too, 27 of 424 states fell by over 0.1 eV. This record's search had one more round than was tested there, and how often that still misses a structure wasn't measured.", "To scale any error here, 0.1 eV is 7.1% of this crystal's gap in HSE06. The tests and other runs of ours that the methods' notes cite mostly used earlier builds of the programs."], "on r²SCAN+rVV10": ["Aligned by the mean electrostatic potential, HSE06's valence-band top lies 0.21 eV below r²SCAN+rVV10's, and its conduction-band bottom 0.12 eV above r²SCAN+rVV10's, whose gap is 1.09 eV with the supercell's settings. Unless it is said below, a deep level stays put while those edges move, so its depth changes by that edge's shift.", "With r²SCAN+rVV10, VASP also relaxed the states that are stable or nearly so in a larger supercell, of 120 atoms whose images lie 16.7 Å apart, and corrected them likewise. That changed their energies by +0.02 eV at +3, −0.06 eV at +2, −0.02 eV at +1, +0.12 eV at 0 and −0.11 eV at −1. In that cell they and the perfect crystal were last relaxed with four k-points in place of one, which by itself changed their energies by up to 0.01 eV. The results include those changes, while the structures and the relaxation that follows a capture are the first cell's. Any other charge takes the change of the nearest one that was repeated. Counting from the valence-band top, the first cell alone gave (+3/+1) at 0.53 eV; (+1/−1) at 1.24 eV.", "The level (+3/+1) takes more than one electron at once (negative U), and there the charge +2 lies 0.25 eV higher. The level (+1/−1) takes more than one electron at once (negative U), and there the charge 0 lies 0.22 eV higher by a hydrogen-like estimate.", "At a charge of +3, it has 4 Se at 2.05 to 2.11 Å. At a charge of +1, it has 3 Se at 2.04 to 2.09 Å and 1 Sb at 2.31 Å, and one Sb atom has moved 1.3 Å away from it. At a charge of −1, it has 3 Se at 2.05 to 2.08 Å and 1 Sb at 2.30 Å, and one Sb atom has moved 1.4 Å away from it.", "From its element at 0 K, whatever else that would form, it costs 0.14 eV less.", "At a charge of +2 the defect can capture a hole from the valence-band top, which frees 0.77 eV. The atoms then move, by 4.2 amu^½ Å in mass-weighted distance, and give 0.28 eV to phonons. Of that relaxation, 0.08 eV is the correction for the cell's size, mostly for the ions' polarisation beyond it. The motion and its forces are only those within the cell. By the forces that set off that motion, the phonons' mean energy is 11 meV. Any error in HSE06's gap passes into these energies. This capture is at the level (+3/+2), 0.77 eV above the valence-band top and 0.64 eV below the conduction-band bottom. That isn't among the levels above, since the state at a charge of +2 misses being stable by 0.25 eV where it comes nearest. In that state, with one unpaired electron and 46% of the atoms' spin on one Sb, it has 4 Se at 2.05 to 2.11 Å. In our tests of an earlier version of this method in GaN, emission peaks were 0.15 to 0.9 eV too low, or 4 to 26% of its gap. In r²SCAN+rVV10 a larger supercell with four k-points makes the relaxation energy 29% lower. If the defect's level is nearly degenerate, those four can hide a real Jahn–Teller distortion, and that cell's value may itself be too low. Neither cell's value is known to be right. This capture's own is the first cell's, so it and the distance, Huang–Rhys factor, barrier and emission that go with it can't be trusted. The zero-phonon line doesn't depend on it.", "With the Fermi level less than 0.25 eV above the valence-band top its energy is below zero, so it would form until it had pushed the Fermi level back.", "The chemical potentials rest on energies at 0 K in r²SCAN+rVV10, by our DFT code, of the elements, the host and any competing phases, each relaxed within its symmetry and searched for lower magnetic states in small cells. Those phases were picked from lists of known and predicted crystals by earlier calculations and learned potentials' estimates, so one may have been missed. Unmeasured cells that seem to be only the host with a little of the guest weren't counted.", "The potentials depend on a compound of which our lists have no measured structure. If it isn't really so stable, the defect would usually cost less."], "on HSE06": ["Our DFT code then relaxed the perfect cell and five of the defect's structures in HSE06, on the same lattice but without dispersion forces. The perfect cell's atoms moved by up to 0.04 Å, which gained 0.14 eV, and the defect's structures were given the same moves beforehand. The valence-band top and the gap of 1.44 eV are HSE06's by our DFT code for the crystal's own cell, whose atoms were relaxed likewise, but on a k-mesh and with its symmetry kept. That widened the gap by 0.03 eV.", "At each structure's end our DFT code searched for a lower electronic state, with the net spin free. The atoms were held in that search, so it can miss a state that is lower only once they have moved. For the states that count it found none more than 0.03 eV lower.", "With r²SCAN+rVV10, VASP also relaxed the states that are stable or nearly so in a larger supercell, of 120 atoms whose images lie 16.7 Å apart, and corrected them likewise. That changed their energies by +0.02 eV at +3, −0.06 eV at +2, −0.02 eV at +1, +0.12 eV at 0 and −0.11 eV at −1. In that cell they and the perfect crystal were last relaxed with four k-points in place of one, which by itself changed their energies by up to 0.01 eV. HSE06 wasn't run in that cell, and its energies at those charges are given the same changes. Any other charge takes the change of the nearest one that was repeated.", "As the Fermi level rises through the gap, the defect's charge goes from +3 to +1, then −1. (+3/+1) lies 0.52 eV above the valence-band top and 0.92 eV below the conduction-band bottom. It takes more than one electron at once (negative U), and there the charge +2 lies 0.30 eV higher. (+1/−1) lies 1.29 eV above the valence-band top and 0.16 eV below the conduction-band bottom. It takes more than one electron at once (negative U), and there the charge 0 lies 0.15 eV higher by a hydrogen-like estimate.", "Counting from the valence-band top, the study from r²SCAN+rVV10's energies, in HSE06's gap of 1.41 eV on r²SCAN's structure, has (+3/+1) at 0.51 eV; (+1/−1) at 1.20 eV.", "At a charge of +3, it has 4 Se at 2.04 to 2.11 Å. At a charge of +1, it has 3 Se at 2.03 to 2.09 Å and 1 Sb at 2.29 Å, and one Sb atom has moved 1.3 Å away from it. At a charge of −1, it has 3 Se at 2.03 to 2.08 Å and 1 Sb at 2.28 Å, and one Sb atom has moved 1.4 Å away from it.", "The defect's own relaxation in HSE06 gained 0.04 eV at +3, 0.03 eV at +2, 0.01 eV at +1, 0.07 eV at 0 and 0.04 eV at −1.", "The following capture's numbers are only for information, and aren't settled, since one of its two states isn't counted as stable. At a charge of +2 the defect can capture a hole from the valence-band top, which frees 0.82 eV. The atoms then move, by 4.8 amu^½ Å in mass-weighted distance, and give 0.31 eV to phonons, so the emission peaks at 0.52 eV. Of that relaxation, 0.08 eV is the correction for the cell's size, mostly for the ions' polarisation beyond it. The motion and its forces are only those within the cell. By the forces that set off that motion, the phonons' mean energy is 12 meV, and so the Huang–Rhys factor is 25. That makes the band 0.15 eV wide at half its height in the cold, and 0.30 eV at 300 K. The two states' parabolas cross 0.22 eV up, which is the classical barrier to capture without light. Any error in HSE06's gap passes into these energies. This capture is at the level (+3/+2), 0.82 eV above the valence-band top and 0.62 eV below the conduction-band bottom. That isn't among the levels above, since the state at a charge of +2 misses being stable by 0.30 eV where it comes nearest. In that state, with one unpaired electron and 47% of the atoms' spin on one Sb, it has 4 Se at 2.05 to 2.11 Å."], "on DD-RSH-CAM": ["Our DFT code then relaxed the perfect cell and five of the defect's structures in DD-RSH-CAM, on the same lattice but without dispersion forces. The perfect cell's atoms moved by up to 0.03 Å, which gained 0.07 eV, and the defect's structures were given the same moves beforehand. The valence-band top and the gap of 1.37 eV are DD-RSH-CAM's by our DFT code for the crystal's own cell, whose atoms were relaxed likewise, but on a k-mesh and with its symmetry kept. That widened the gap by 0.02 eV. DD-RSH-CAM's share of exact exchange falls from 100% at short range to 7% at long range, which is the inverse of the crystal's electronic permittivity, and is half way between at 0.4 Å.", "At each structure's end our DFT code searched for a lower electronic state, with the net spin free. The atoms were held in that search, so it can miss a state that is lower only once they have moved. For the states that count it found none more than 0.03 eV lower.", "With r²SCAN+rVV10, VASP also relaxed the states that are stable or nearly so in a larger supercell, of 120 atoms whose images lie 16.7 Å apart, and corrected them likewise. That changed their energies by +0.02 eV at +3, −0.06 eV at +2, −0.02 eV at +1, +0.12 eV at 0 and −0.11 eV at −1. In that cell they and the perfect crystal were last relaxed with four k-points in place of one, which by itself changed their energies by up to 0.01 eV. DD-RSH-CAM wasn't run in that cell, and its energies at those charges are given the same changes. Any other charge takes the change of the nearest one that was repeated.", "As the Fermi level rises through the gap, the defect's charge goes from +3 to +1, then −1. (+3/+1) lies 0.51 eV above the valence-band top and 0.86 eV below the conduction-band bottom. It takes more than one electron at once (negative U), and there the charge +2 lies 0.29 eV higher. (+1/−1) lies 1.23 eV above the valence-band top and 0.15 eV below the conduction-band bottom. It takes more than one electron at once (negative U), and there the charge 0 lies 0.14 eV higher by a hydrogen-like estimate.", "Counting from the valence-band top, the study from r²SCAN+rVV10's energies, in HSE06's gap of 1.4 eV, has (+3/+1) at 0.51 eV; (+1/−1) at 1.20 eV. That puts (+3/+1) 0.90 eV and (+1/−1) 0.22 eV below HSE06's conduction-band bottom.", "At a charge of +3, it has 4 Se at 2.05 to 2.11 Å. At a charge of +1, it has 3 Se at 2.03 to 2.09 Å and 1 Sb at 2.30 Å, and one Sb atom has moved 1.3 Å away from it. At a charge of −1, it has 3 Se at 2.03 to 2.08 Å and 1 Sb at 2.29 Å, and one Sb atom has moved 1.4 Å away from it.", "The defect's own relaxation in DD-RSH-CAM gained 0.03 eV at +3, 0.02 eV at +2, 0.01 eV at +1, 0.04 eV at 0 and 0.03 eV at −1.", "The following capture's numbers are only for information, and aren't settled, since one of its two states isn't counted as stable. At a charge of +2 the defect can capture a hole from the valence-band top, which frees 0.80 eV. The atoms then move, by 4.5 amu^½ Å in mass-weighted distance, and give 0.29 eV to phonons, so the emission peaks at 0.51 eV. Of that relaxation, 0.09 eV is the correction for the cell's size, mostly for the ions' polarisation beyond it. The motion and its forces are only those within the cell. By the forces that set off that motion, the phonons' mean energy is 11 meV, and so the Huang–Rhys factor is 26. That makes the band 0.13 eV wide at half its height in the cold, and 0.29 eV at 300 K. The two states' parabolas cross 0.22 eV up, which is the classical barrier to capture without light. Any error in DD-RSH-CAM's gap passes into these energies. This capture is at the level (+3/+2), 0.80 eV above the valence-band top and 0.57 eV below the conduction-band bottom. That isn't among the levels above, since the state at a charge of +2 misses being stable by 0.29 eV where it comes nearest. In that state, with one unpaired electron and 43% of the atoms' spin on one Sb, it has 4 Se at 2.05 to 2.11 Å."]}, "run_times": ["HSE06 single point, with a search for lower states, in our DFT code, 2 runs (60 to 61 atoms): 109 to 309 s each on 8 vCPUs (AMD EPYC, Intel Xeon).", "HSE06 relaxation, with a search for lower states, in our DFT code, 7 runs (60 to 61 atoms): 399 to 1,099 s each on 8 vCPUs (Intel Xeon).", "HSE06 band edges of the host in our DFT code (20 atoms): 21 s on 16 vCPUs (AMD EPYC).", "HSE06 relaxation of the host's own cell in our DFT code (20 atoms): 90 s on 8 vCPUs (AMD EPYC).", "HSE06 band edges of the host in our DFT code (20 atoms): 42 s on 8 vCPUs (Intel Xeon).", "DD-RSH-CAM single point, with a search for lower states, in our DFT code, 2 runs (60 to 61 atoms): 149 to 686 s each on 8 vCPUs (AMD EPYC, Intel Xeon).", "DD-RSH-CAM relaxation, with a search for lower states, in our DFT code, 7 runs (60 to 61 atoms): 327 to 2,392 s each on 8 vCPUs (Intel Xeon).", "DD-RSH-CAM band edges of the host in our DFT code (20 atoms): 33 s on 16 vCPUs (AMD EPYC).", "DD-RSH-CAM relaxation of the host's own cell in our DFT code (20 atoms): 147 s on 8 vCPUs (AMD EPYC).", "DD-RSH-CAM band edges of the host in our DFT code (20 atoms): 92 s on 8 vCPUs (AMD EPYC).", "HSE06 single point of a reference in our DFT code (12 atoms): 18 s on 8 vCPUs (AMD EPYC).", "r²SCAN+rVV10 single point, with a search for lower states, in our DFT code, 4 runs (60 to 61 atoms): 91 to 110 s each on 8 vCPUs (Intel Xeon).", "r²SCAN+rVV10 single point of a reference in our DFT code (12 atoms): 3 s on 8 vCPUs (AMD EPYC).", "G₀W₀ of the host in our DFT code (20 atoms): 87 s on 16 vCPUs (Intel Xeon).", "G₀W₀ of a doped supercell in our DFT code, 2 runs (61 atoms): 228 to 280 s each on 16 vCPUs (Intel Xeon)."]}